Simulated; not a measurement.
{"formula": "CsAuBr3", "space_group": "I4/mmm", "property": "relaxed structure and ground state", "method": {"name": "vdW-DF2", "program": "VASP 6.6.1", "in_general": "The crystal is relaxed with density functional theory in VASP, a plane-wave PAW code, using vdW-DF2, a nonlocal van der Waals functional, with spin. DFT starts from a learned potential's guess (PET-MAD or PET-OMat) where that lies near the starting structure, and from the starting structure too where the guess goes far. A few collinear magnetic orders are tried wherever a moment survives, and the relaxation keeps the starting symmetry unless such an order lowers it. All this is at 0 K, for perfectly ordered crystals, without zero-point energy, spin–orbit coupling or a Hubbard U. VASP gives the energies, forces and stresses, and our own optimiser moves the atoms and the cell, with the stress corrected for the finite cutoff."}, "structure": {"cell": {"a": 8.058, "c": 11.74}, "sites": [["Cs", "4d", 0, 0.5, 0.25], ["Au", "2a", 0, 0, 0], ["Au", "2b", 0, 0, 0.5], ["Br", "4e", 0, 0, 0.2159], ["Br", "8h", 0.2724, 0.2724, 0]], "relaxed_in": "vdW-DF2", "starting_structure": "a calculated one from the Materials Project", "before_relaxation": {"space_group": "I4/mmm", "cell": {"a": 7.81, "c": 11.461}, "sites": [["Cs", "4d", 0, 0.5, 0.25], ["Au", "2a", 0, 0, 0], ["Au", "2b", 0, 0, 0.5], ["Br", "4e", 0, 0, 0.2131], ["Br", "8h", 0.2746, 0.2746, 0]]}}, "values": {"volume_Å3_per_atom": 38.11, "density_g_per_cm3": 4.96, "formation_energy_eV_per_atom": -0.986, "band_gap_eV": 0.42, "least_direct_gap_eV": 0.45, "magnetic_order": "none"}, "notes_on_the_results": {"notes": ["Relaxed CsAuBr₃: space group I4/mmm, 10 atoms in the primitive cell, 38.11 Å³ per atom, 4.96 g/cm³", "Neighbours: Cs has 12 Br (4 at 4.05 and 8 at 4.10 Å) [CsBr₁₂ cuboctahedron]. Au1 has 6 Br (2 at 2.53 and 4 at 3.10 Å, the nearest two 180° apart). Au2 has 6 Br (4 at 2.59 and 2 at 3.34 Å) [AuBr₄ square]. Br1 has 2 Au at 2.53 and 3.34 Å (180° apart) and 4 Cs at 4.05 Å. Br2 has 2 Au at 2.59 and 3.10 Å (180° apart) and 4 Cs at 4.10 Å.", "Formation energy: −0.986 eV per atom, from bcc Cs (space group Im-3m), fcc Au (space group Fm-3m) and solid Br₂ (space group Cmce).", "Magnetism: no moments survive from a start with parallel spins.", "Band gap (vdW-DF2): 0.42 eV, indirect, from a point near k = (0.42, 0, 0.02) to a point near k = (0.5, 0, 0.14). At their nearest, the two edges' k-points lie 0.09 Å⁻¹ apart. The least direct gap is 0.45 eV, at a point near k = (0.45, 0, 0.05). Here k is in the reciprocal axes of the conventional cell."]}, "run_times": {"this_calculation": ["VASP, vdW-DF2 single point, 2 runs (10 atoms): 60 s (16 k-points, spin-polarised, light settings) and 1.9 min (4×4×4 k-mesh) on 16 vCPUs.", "The learned potential PET-OMat, finite-difference Hessian to precondition DFT's relaxation, 2 runs (10 atoms): 9 s each on 4 vCPUs (AMD EPYC).", "VASP, vdW-DF2 relaxation, 2 runs (10 atoms): 3.2 min (75 k-points, 3 steps) and 4.9 min (3×3×3 k-mesh, 5 steps) on 16 vCPUs.", "VASP, vdW-DF2 single point with band energies (10 atoms, 75 k-points, bands at 115 k-points): 7.0 min on 16 vCPUs (AMD EPYC).", "Together these used 4.8 vCPU-hours."]}}